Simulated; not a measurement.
{"formula": "Ir2InGa", "space_group": "P4/mmm", "property": "orbital make-up of the electronic states", "method": {"name": "r²SCAN, with Löwdin's projections of the states", "program": "our DFT code", "known_error": "In our tests on 61 crystals, our DFT code and VASP agreed within 0.05 eV on a centre and 1 point on a share nine times in ten, but another choice of orbitals often changes a share by 10 to 60% of itself, and typically moves a centre by 0.1 eV, or by 0.3 for an early metal's d and 0.7 for a metal's p."}, "notes": ["Our DFT code projects the states on free atoms' orbitals, made orthogonal by Löwdin's method, and our own script averages over energy, so counts and shares are approximate.", "A shell's centre is the mean energy of the middle 80% of its filled states, over all its element's atoms, and its marks are the means around their 10% and 90% points. Its count includes its share of the bonds, so a formally empty shell has one too.", "Energies are from the Fermi level, and states are counted down to −12 eV, or −17 for In 5s, In 5p, Ga 4s and Ga 4p. A shell may have gaps between its marks, so its centre is a mean and needn't be a level. Weight in a distant band can pull a mark far out, and the centre too.", "Densities of states are of both spins, and are converged to about 5%, except beside narrow peaks and in dips. Those at the Fermi level are averaged over about 0.1 eV, so beside a steep edge they take in its tail.", "The rest of the states lies in shells that aren't named, such as most elements' outer s, or in no orbital, as between the atoms. Most metals' empty p shells aren't projected on, so their neighbours' counts and shares take in part of that weight.", "These states are calculated without spin–orbit coupling, which would split In 5p and Ir 5d."], "values": {"filled_shells": {"Ir 5d": {"electrons_per_atom": 8.1, "centre_eV": -2.77, "lower_mark_eV": -5.4, "upper_mark_eV": -1.0}, "In 5s": {"electrons_per_atom": 0.9, "centre_eV": -7.3, "lower_mark_eV": -10.1, "upper_mark_eV": -4.2}, "In 5p": {"electrons_per_atom": 2.1, "centre_eV": -4.67, "lower_mark_eV": -8.8, "upper_mark_eV": -1.4}, "Ga 4s": {"electrons_per_atom": 1.0, "centre_eV": -8.15, "lower_mark_eV": -10.7, "upper_mark_eV": -4.7}, "Ga 4p": {"electrons_per_atom": 2.2, "centre_eV": -4.92, "lower_mark_eV": -9.0, "upper_mark_eV": -1.6}}, "states_at_the_fermi_level_per_eV_per_atom": 0.28, "mean_states_per_eV_per_atom_in_ranges_from_the_fermi_level": {"−1.5 to 0 eV": 0.74, "−0.3 to 0 eV": 0.34, "0 to 0.3 eV": 0.26, "0 to 1.5 eV": 0.31}, "shares_at_the_fermi_level_percent": {"Ir 5d": 67, "In 5p": 10, "Ga 4p": 9, "Ga 4s": 1, "In 5s": 1, "the rest": 11}, "states_at_the_fermi_level_per_eV_per_atom_of_its_element": {"Ir 5d": 0.38, "In 5s": 0.014, "In 5p": 0.12, "Ga 4s": 0.016, "Ga 4p": 0.1}}, "structure": {"cell": {"a": 2.989, "c": 6.851}, "sites": [["Ir", "2g", 0, 0, 0.2779], ["In", "1c", 0.5, 0.5, 0], ["Ga", "1d", 0.5, 0.5, 0.5]], "relaxed_in": "r²SCAN", "starting_structure": "a calculated one from the Alexandria database"}, "ground_state": {"method": "r²SCAN", "program": "our DFT code", "energy_above_hull_meV_per_atom": 34, "magnetic_order": "none"}, "notes_on_the_results": {"notes": ["Within 1.5 eV of the Fermi level the density of states, per eV and atom and averaged over about 0.1 eV, is highest (1.53) at the lower end of that range. Within 1.5 eV of the Fermi level it is lowest (0.21) at +0.60 eV."]}, "run_times": {"this_property": ["Our DFT code, r²SCAN single point with density of states (4 atoms, 720 k-points, 4,840-point k-mesh for the density of states): 22 s on 4 vCPUs (AMD EPYC)."]}}